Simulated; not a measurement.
{"formula": "AgAuH2F8", "space_group": "C2/m", "property": "orbital make-up of the electronic states", "method": {"name": "r²SCAN+rVV10, with Löwdin's projections of the states", "program": "our DFT code", "known_error": "In our tests on 61 crystals, our DFT code and VASP agreed within 0.05 eV on a centre and 1 point on a share nine times in ten, but another choice of orbitals often changes a share by 10 to 60% of itself, and typically moves a centre by 0.1 eV, or by 0.3 for an early metal's d and 0.7 for a metal's p."}, "notes": ["Our DFT code projects the states on free atoms' orbitals, made orthogonal by Löwdin's method, and our own script averages over energy, so counts and shares are approximate.", "A shell's centre is the mean energy of the middle 80% of its filled states, over all its element's atoms, and its marks are the means around their 10% and 90% points. Its count includes its share of the bonds, so a formally empty shell has one too.", "What a shell has below the lowest energy that is counted, as in the 2s bands of N, O and F, is left out, so its count can be short.", "Energies are from the valence-band top, and states are counted down to −12 eV. A shell may have gaps between its marks, so its centre is a mean and needn't be a level. Weight in a distant band can pull a mark far out, and the centre too.", "The shares of the highest filled and the lowest empty state are means over any states that are degenerate with them. Those within 0.3 eV can differ, since a flatter band nearby can outweigh that state.", "The rest of the states lies in shells that aren't named, such as most elements' outer s, or in no orbital, as between the atoms. Most metals' empty p shells aren't projected on, so their neighbours' counts and shares take in part of that weight.", "These states are calculated without spin–orbit coupling, which would split Au 5d.", "The remaining notes are on the crystal's structure and ground state.", "r²SCAN+rVV10 puts Cu's and Ag's filled d levels too high, so such a compound's gap is typically 1 to 2 eV too narrow, and can close."], "values": {"filled_shells": {"Ag 4d": {"electrons_per_atom": 9.8, "centre_eV": -0.54, "lower_mark_eV": -2.1, "upper_mark_eV": -0.1}, "Au 5d": {"electrons_per_atom": 8.0, "centre_eV": -6.36, "lower_mark_eV": -8.1, "upper_mark_eV": -2.1}, "H 1s": {"electrons_per_atom": 0.2, "centre_eV": -6.91, "lower_mark_eV": -7.7, "upper_mark_eV": -5.7}, "F 2p": {"electrons_per_atom": 5.5, "centre_eV": -3.91, "lower_mark_eV": -7.1, "upper_mark_eV": -2.3}}, "shares_within_0.3_eV_of_the_valence_band_top_percent": {"Ag 4d": 79, "F 2p": 17, "Au 5d": 2, "the rest": 1}, "shares_within_0.3_eV_of_the_conduction_band_bottom_percent": {"F 2p": 53, "Au 5d": 39, "Ag 4d": 5, "the rest": 3}, "shares_of_the_highest_filled_state_percent": {"Ag 4d": 78, "F 2p": 19, "Au 5d": 1, "the rest": 1}, "shares_of_the_lowest_empty_state_percent": {"F 2p": 53, "Au 5d": 43, "the rest": 4}}, "structure": {"cell": {"a": 7.904, "b": 5.395, "c": 6.971, "beta": 97.18}, "sites": [["Ag", "2a", 0, 0, 0], ["Au", "2c", 0, 0, 0.5], ["H", "4i", 0.3142, 0, 0.7937], ["F", "4i", 0.2437, 0, 0.5417], ["F", "4i", 0.3107, 0, 0.9289], ["F", "8j", -0.0054, 0.2328, 0.2891]], "relaxed_in": "r²SCAN+rVV10", "starting_structure": "a calculated one from the Alexandria database"}, "ground_state": {"method": "r²SCAN+rVV10", "program": "our DFT code", "energy_above_hull_meV_per_atom": 53, "magnetic_order": "none"}, "run_times": {"this_property": ["Our DFT code, r²SCAN+rVV10 single point with density of states (12 atoms, 245 k-points, 1,352-point k-mesh for the density of states): 25 s on 16 vCPUs (Intel Xeon)."]}}